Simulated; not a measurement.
{"formula": "NaTaO2", "space_group": "P6_3/mmc", "property": "spin–orbit splittings at the band edges", "method": {"name": "r²SCAN with spin–orbit coupling", "program": "dft", "known_error": "In our tests on 11 semiconductors with no atom heavier than tellurium, r²SCAN's split-off energies were typically 5% under the measured ones (in Carrier and Wei, arXiv:cond-mat/0403409), while its gaps are usually too narrow, and its spin splittings have had only one test against measurement (Sakano et al., arXiv:1205.3005)."}, "notes": ["The bands, and so the gap, were made self-consistent with spin–orbit coupling, with no atom moved.", "The crystal has an inversion, which with time reversal keeps every level twofold, so no band's spins are split.", "Coordinates of k are in the reciprocal axes of the conventional cell.", "The remaining notes are on the crystal's structure and ground state.", "The gap in r²SCAN is typically 20 to 30% too narrow, by our tests."], "values": {"r²SCAN_gap_without_the_coupling_eV": 1.83, "r²SCAN_gap_with_the_coupling_eV": 1.76, "valence_top_at": "Γ", "conduction_bottom_at": "near k = (0.06, 0.06, 0)", "valence_spin_splitting_meV": 0, "valence_spin_splitting_coefficient_α_eV_Å": 0, "conduction_spin_splitting_meV": 0, "conduction_spin_splitting_coefficient_α_eV_Å": 0}, "structure": {"cell": {"a": 2.941, "c": 11.56}, "sites": [["Na", "2a", 0, 0, 0], ["Ta", "2c", "1/3", "2/3", 0.25], ["O", "4f", "1/3", "2/3", 0.6364]], "relaxed_in": "r²SCAN", "starting_structure": "a calculated one from the Alexandria database"}, "ground_state": {"method": "r²SCAN", "program": "dft", "energy_above_hull_meV_per_atom": 17, "magnetic_order": "none"}, "notes_on_the_results": {"notes": ["Without the coupling, neither edge is a threefold level that lies clear of the other bands, so no split-off energy is given."]}, "run_times": {"this_property": ["r²SCAN+SOC single point with band energies (8 atoms, 128 k-points, with a search for the band edges over many further k-points): 8 s on 16 vCPUs (Intel Xeon)."]}}